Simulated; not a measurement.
{"formula": "Co2NbSn", "space_group": "Fm-3m", "property": "optical response and colour of a metal", "method": {"name": "r²SCAN", "program": "dft", "known_error": "In our tests on 21 metals, its reflectance near 633 nm missed the measured one by 4 percentage points in the median, but by 19 to 28 in copper, TiN and AuAl₂, and in an earlier test by 38 in VN."}, "notes": ["The spectrum is that of independent particles, without local fields or spin–orbit coupling. The free electrons' damping isn't calculated, but taken as 0.1 eV. The transitions between bands are smeared by 0.1 eV, and their lifetimes, which would smooth peaks and dips, are left out.", "A reflectance is a flat surface's at normal incidence, and the colour is that of its mirror reflection in daylight. They and ε are means over polarisations. The film is free-standing and has that mean ε, and the sunlight is AM1.5G. The sphere is far smaller than the wavelength, and a value for a range is a mean over photon energy.", "These are the figures of the magnetic order that is given, and can change much with that order. The plasma energy and colour can be far off if the moments are false.", "The lowest plasmon is taken as the first energy at which ε₁ rises through zero with an ε₂ under 2, or under 5 if that zero is sharp. The strongest peak of energy loss can lie far higher. Over 8 eV ε₁ often grazes zero, so the plasmon can be many eV wide, and another zero could have counted. Its energy hasn't been tested against measurement.", "The remaining notes are on the crystal's structure and ground state.", "r²SCAN puts the magnetic metals Cr, Fe and Co too low in energy beside many of their compounds, so one that has been made can seem unstable, most of all where that element is among its competing phases.", "r²SCAN can give a metal moments that are too large, or that the real one lacks, and can choose the wrong order."], "structure": {"cell": {"a": 6.161}, "sites": [["Co", "8c", 0.25, 0.25, 0.25], ["Nb", "4a", 0, 0, 0], ["Sn", "4b", 0.5, 0.5, 0.5]], "relaxed_in": "r²SCAN", "starting_structure": "a calculated one from the Open Quantum Materials Database"}, "values": {"unscreened_plasma_energy_of_free_electrons_eV": 3.31, "lowest_plasmon_eV": 18.28, "interband_onset_eV": null, "reflectance_percent": {"450 nm": 59, "550 nm": 59, "633 nm": 56, "650 nm": 54}, "permittivity_at_633_nm": {"ε1": 40, "ε2": 19}, "interband_ε2": {"0.5 eV": 15, "0.75 eV": 10, "1 eV": 7.8, "1.25 eV": 6.3, "1.5 eV": 6.1, "2 eV": 25, "3 eV": 23, "5 eV": 11}, "colour_CIELAB": {"L*": 81, "a*": -4, "b*": 1, "C*": 4}, "sunlight_absorbed_by_an_opaque_piece_percent": 50, "daylight_through_a_10_nm_film_percent": 10, "absorption_of_a_small_sphere_in_water_um2_per_um3": {"400 to 700 nm": 6.8, "700 to 1350 nm": 2.5}, "mean_interband_ε2_from_800_to_2500_nm": 8.4}, "ground_state": {"method": "r²SCAN", "program": "dft", "energy_above_hull_meV_per_atom": 95, "magnetic_order": "ferromagnetic"}, "notes_on_the_results": {"notes": ["The mean ε₁ first rises through zero at 0.78 eV, but with an ε₂ of 12 that is too damped to count as a plasmon. The lowest zero that is sharp, or has little loss, is the plasmon at 18.28 eV.", "Up to 8 eV, the mean ε₂ of the transitions between bands has a local peak of 44 at 2.4 eV. It is already over 1 at 0.3 eV, the lowest energy that is looked at, so no onset is given. A clear window, in which it stays under 1 just above the plasmon, is looked for only where the plasmon lies under 5 eV.", "Between 0.5 and 5 eV, a small sphere of it in water absorbs with its most prominent peak at 0.79 eV, where its cross-section for each volume is 6.3 μm² per μm³ and ε is 0.61 + 12i. By 5 eV that cross-section has risen further, to 47. The sphere's plasmon needs ε₁ near −3.5 and a small ε₂.", "The remaining notes are on the crystal's structure and ground state.", "The crystal's relaxation began in space group Pmma with 16 atoms in the primitive cell, and ended within 0.03 Å of the higher symmetry of space group Fm-3m."]}, "run_times": {"this_property": ["r²SCAN single point with independent-particle optics (4 atoms, 15×15×15 k-mesh, 34 empty bands, spin-polarised): 15 min on 4 vCPUs (AMD EPYC)."]}}